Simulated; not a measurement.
{"formula": "Tl2Te3O7", "space_group": "P-1", "property": "electric field gradients and quadrupole couplings", "method": {"name": "r²SCAN", "program": "dft", "known_error": "In our tests on 74 crystals, 83 quadrupole couplings of various elements lay typically 10% from the measured ones, and within 25% four times in five, though small ones can be far off."}, "notes": ["The gradients are for atoms at rest. Vzz is the tensor's principal value of largest size. A coupling is the size of eQVzz/h, for the isotope's tabulated quadrupole moment Q (Stone, IAEA, INDC(NDS)-0833, 2021). A site's number counts its element's sites in the structure's order.", "Spin–orbit coupling is left out, which can move the gradients at and beside Tl and Te. In our tests it moved some heavy elements' by next to nothing, and Bi's in Bi₂Se₃ by over half.", "We haven't compared a gradient at Tl1 and Tl2 with measurement, so the known error doesn't cover it.", "The remaining notes are on the crystal's structure and ground state.", "The gap in r²SCAN is typically 20 to 30% too narrow, by our tests."], "values": {"sites": {"Tl1": {"Vzz_1e21_V_per_m2": -15.4, "asymmetry": 0.32}, "Tl2": {"Vzz_1e21_V_per_m2": -17.5, "asymmetry": 0.57}, "Te1": {"Vzz_1e21_V_per_m2": -47.9, "asymmetry": 0.2}, "Te2": {"Vzz_1e21_V_per_m2": -56.9, "asymmetry": 0.4}, "Te3": {"Vzz_1e21_V_per_m2": -53.2, "asymmetry": 0.59}, "O1": {"Vzz_1e21_V_per_m2": 11.0, "asymmetry": 0.57, "Vzz_axis": "at 13° to its shortest bond (to Te)", "isotope": "17O", "quadrupole_coupling_size_MHz": 6.84, "highest_NQR_line_MHz": 1.94}, "O2": {"Vzz_1e21_V_per_m2": 12.5, "asymmetry": 0.15, "Vzz_axis": "towards a neighbouring Te", "isotope": "17O", "quadrupole_coupling_size_MHz": 7.75, "highest_NQR_line_MHz": 2.32}, "O3": {"Vzz_1e21_V_per_m2": 11.7, "asymmetry": 0.21, "Vzz_axis": "towards a neighbouring Te", "isotope": "17O", "quadrupole_coupling_size_MHz": 7.23, "highest_NQR_line_MHz": 2.15}, "O4": {"Vzz_1e21_V_per_m2": 11.4, "asymmetry": 0.31, "Vzz_axis": "towards a neighbouring Te", "isotope": "17O", "quadrupole_coupling_size_MHz": 7.08, "highest_NQR_line_MHz": 2.09}, "O5": {"Vzz_1e21_V_per_m2": 11.1, "asymmetry": 0.66, "Vzz_axis": "at 17° to its shortest bond (to Te)", "isotope": "17O", "quadrupole_coupling_size_MHz": 6.87, "highest_NQR_line_MHz": 1.92}, "O6": {"Vzz_1e21_V_per_m2": 10.0, "asymmetry": 0.47, "Vzz_axis": "at 14° to its shortest bond (to Te)", "isotope": "17O", "quadrupole_coupling_size_MHz": 6.2, "highest_NQR_line_MHz": 1.79}, "O7": {"Vzz_1e21_V_per_m2": 11.0, "asymmetry": 0.6, "Vzz_axis": "at 14° to its shortest bond (to Te)", "isotope": "17O", "quadrupole_coupling_size_MHz": 6.84, "highest_NQR_line_MHz": 1.93}}}, "structure": {"cell": {"a": 6.881, "b": 7.507, "c": 10.036, "alpha": 92.34, "beta": 108.75, "gamma": 113.09}, "sites": [["Tl", "2i", 0.1132, 0.3522, 0.1719], ["Tl", "2i", 0.2964, 0.5448, 0.5661], ["Te", "2i", 0.1309, 0.8529, 0.232], ["Te", "2i", 0.264, 0.0134, 0.6638], ["Te", "2i", 0.4882, 0.7104, 0.9843], ["O", "2i", 0.0517, 0.9691, 0.3669], ["O", "2i", 0.1081, 0.7431, 0.6294], ["O", "2i", 0.1544, 0.647, 0.32], ["O", "2i", 0.2354, 0.6543, 0.032], ["O", "2i", 0.3242, 0.0334, 0.8673], ["O", "2i", 0.349, 0.4009, 0.8782], ["O", "2i", 0.4428, 0.0379, 0.3097]], "relaxed_in": "r²SCAN", "starting_structure": "a calculated one from the Materials Project"}, "ground_state": {"method": "r²SCAN", "program": "dft", "energy_above_hull_meV_per_atom": 0, "magnetic_order": "none"}, "notes_on_the_results": {"notes": ["By Löwdin's projections, O2's p orbital along the axis of Vzz holds 1.42 electrons, and the two across it 1.77 each on average; O3's p orbital along the axis of Vzz holds 1.44 electrons, and the two across it 1.78 each on average; O4's p orbital along the axis of Vzz holds 1.45 electrons, and the two across it 1.77 each on average. These counts move charge from anions to cations, so they compare only between sites with like neighbours, and to about 0.03 electron. In our tests such counts followed large changes of a gradient, but not always those of about 10%."]}, "run_times": {"this_property": ["r²SCAN single point with electric field gradients (24 atoms, 108 k-points): 22 s on 16 vCPUs (AMD EPYC).", "r²SCAN single point (24 atoms, 108 k-points): 35 s on 16 vCPUs (AMD EPYC).", "Together these used 15 vCPU-minutes."]}}